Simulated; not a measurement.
{"formula": "BaGe(PO4)2", "space_group": "C2/m", "property": "point defect", "of": {"defect": "As on Ge's site"}, "method": {"name": "r²SCAN supercell at one k-point, searched from several starting structures in PBEsol, relaxed in VASP, given its energies by single points in our DFT code, corrected for its size, and set against HSE06's band edges", "program": "VASP 6.6.1 for the supercells' structures, with our DFT code for their energies, our DFT code for the band edges and the permittivity, and pydefect 0.10.1 for the correction", "known_error": "Twenty donors' levels were 0.15 eV from measured ones on average, but the seven deeper than 0.1 eV were 0.4 off and the worst 1.4; formation energies were 0.5 eV off for Schottky and Frenkel pairs, nearly all in halides, and a like calculation of neutral oxygen vacancies was 0.8 eV off. All those tests but the oxygen vacancies' had VASP's energies for the supercells, and not our DFT code's. The cells weren't relaxed again in our DFT code, which would usually change the energies only slightly. A capture's relaxation and emission peak are more sensitive to that."}, "notes": ["Charges from +1 to −1 were calculated, in a supercell of 96 atoms whose images lie 10.6 Å apart. There, at one mean-value k-point, away from Γ, VASP relaxed eleven defect structures with PBEsol, and then, with r²SCAN, the best at each charge that the defect held. A relaxation stops, often at its first step in the second functional, once it is predicted to gain under 4 meV more in the first or 8 meV in the second, and that gain is counted. One that runs out of steps may have up to 50 meV left. The size correction (after Kumagai and Oba) uses a static permittivity of 7.1 to 10.5 by axis.", "The remaining notes are on the crystal's structure and ground state.", "The gap in r²SCAN is typically 20 to 30% too narrow, by our tests."], "caution": "Some of these results are doubtful; see the notes after them.", "structure": {"cell": {"a": 7.978, "b": 5.091, "c": 7.735, "beta": 95.07}, "sites": [["Ba", "2a", 0, 0, 0], ["Ge", "2c", 0, 0, 0.5], ["P", "4i", 0.3694, 0, 0.696], ["O", "4i", 0.2291, 0, 0.5493], ["O", "4i", 0.3174, 0, 0.8794], ["O", "8j", 0.0189, 0.253, 0.3244]], "relaxed_in": "r²SCAN", "starting_structure": "a measured one from the Crystallography Open Database"}, "values": {"host_band_gap_eV": 6.54, "stable_charges": [1, -1], "transition_levels": [{"charges": "+1/-1", "above_valence_band_eV": 3.5, "below_conduction_band_eV": 3.04}], "formation_energy_with_fermi_level_at_valence_band_top_eV": {"+1": -2.5, "0": 1.22, "-1": 4.49}, "formation_energy_with_fermi_level_in_mid_gap_eV": 0.77, "growth_for_these_energies": {"favours_the_defect": "most", "chemical_potentials_from_elements_at_0_K_eV": {"As": -1.57, "Ge": -3.91}, "in_equilibrium_with": ["solid BaAs₂O₆ (structure by analogy)", "solid AsPO₄ from the Materials Project", "solid BaP₂O₆ from the Materials Project"]}, "capture_of_a_carrier": {"charge_before": 0, "captures": "electron", "zero_phonon_line_eV": 3.27, "relaxation_energy_eV": 1.63, "mean_phonon_energy_meV": 91, "huang_rhys_factor": null, "classical_barrier_to_nonradiative_capture_eV": null, "emission_peak_if_radiative_eV": 1.64, "emission_width_at_300_K_eV": 0.93}}, "ground_state": {"method": "r²SCAN", "program": "our DFT code", "energy_above_hull_meV_per_atom": 0, "magnetic_order": "none"}, "notes_on_the_results": {"notes": ["Aligned by the mean electrostatic potential, HSE06's valence-band top lies 0.85 eV below r²SCAN's, and its conduction-band bottom 0.38 eV above r²SCAN's, whose gap is 5.31 eV with the supercell's settings. Unless it is said below, a deep level stays put while those edges move, so its depth changes by that edge's shift.", "The formation energies and levels are from single points in our DFT code with r²SCAN, at the same k-point, on the structures that VASP relaxed: the perfect cell's and the defect's at charges of +1, 0 and −1. The elements' energies are our DFT code's too, as the chemical potentials are. The structures, the spins, the orbitals that decide which states count and the relaxation that follows a capture are VASP's. So are r²SCAN's own gap and band edges above, and the energy by which the perfect crystal traps a carrier, which therefore compares only roughly with the energies here.", "The level (+1/−1) takes more than one electron at once (negative U), and there the charge 0 lies 0.23 eV higher.", "At a charge of +1, it has 6 O at 1.80 to 1.84 Å, where Ge had 6 O at 1.83 to 1.89 Å. At a charge of −1, it has 6 O at 2.01 to 2.14 Å, where Ge had 6 O at 1.83 to 1.89 Å.", "At a charge of 0 the defect can capture an electron from the conduction-band bottom, which frees 3.27 eV. The atoms then move, by 2.7 amu^½ Å in mass-weighted distance, and give 1.63 eV to phonons, so the emission peaks at 1.64 eV. Of that relaxation, 0.41 eV is the correction for the cell's size, mostly for the ions' polarisation beyond it. The motion and its forces are only those within the cell. By the forces that set off that motion, the phonons' mean energy is 91 meV. That makes the band 0.90 eV wide at half its height in the cold, and 0.93 eV at 300 K. The classical barrier to capture and the Huang–Rhys factor are too sensitive to the small forces that were left on the initial structure to be given. Any error in HSE06's gap passes into these energies. This capture is at the level (0/−1), 3.27 eV above the valence-band top and 3.27 eV below the conduction-band bottom. That isn't among the levels above, since the state at a charge of 0 misses being stable by 0.23 eV where it comes nearest. In that state, with one unpaired electron and 33% of the atoms' spin on one As, it has 6 O at 1.91 to 1.97 Å, where Ge had 6 O at 1.83 to 1.89 Å. Stiff modes rule the phonons' mean energy, so a Huang–Rhys factor made from it would be a lower bound. The electron is taken from its band's edge, though by this method it first traps itself in this crystal, by 1.20 eV, which would lower the zero-phonon line by as much. In our tests in GaN, this method's emission peaks were 0.15 to 0.9 eV too low.", "O₂ is taken as no richer than at 1000 K and 1 bar, and all else is at 0 K. With the Fermi level less than 2.50 eV above the valence-band top, or less than 2.05 eV below the conduction-band bottom, its energy is below zero, so it would form until it had pushed the Fermi level back.", "Only the nearest neighbours are listed, so longer bonds may be left out. HSE06 often makes so wide a gap too narrow, by a few tenths of an eV or, in the widest, by over 2 eV, so levels may lie further from one edge or both than is given, and one just inside the true gap may be missed. The edges' error also passes into the formation energies of charged states, and of those with a shallow or localised carrier."]}, "run_times": {"this_property": ["Our DFT code, r²SCAN single point, 5 runs: from 8 s (12 atoms, 64 k-points) to 1.9 min (96 atoms, 1 k-point) on 4 vCPUs, summing to 4.2 min.", "Our DFT code, HSE06 single point with band energies (12 atoms, 36 k-points, bands at 2 k-points): 40 s on 16 vCPUs (AMD EPYC).", "Our DFT code, r²SCAN single point with band energies (12 atoms, 147 k-points, bands at 4 k-points): 11 s on 4 vCPUs (AMD EPYC).", "Our DFT code, r²SCAN DFPT Γ-point phonons, permittivity and Born charges with their ground state (12 atoms, 64 k-points, further k-points of its own for the field's response): 19 s on 16 vCPUs (AMD EPYC).", "pydefect, finite-size charge corrections, 13 runs: 2 to 4 s each on 4 vCPUs, summing to 38 s.", "Its runs, timed or not, include those on the perfect crystal, and any on an element, but not those behind its hull of competing phases."]}}